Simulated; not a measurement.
{"series": "Loss of hmds from B(hmds)Z2 as a radical, in the gas", "what_changes": "the ligand Z, which stays", "about": "These values are gathered from the members' own records, and the series may have further members that aren't given here. A pair of members is compared in the methods that have both. The methods disagree on it if two put it in opposite orders, each by more than any stated margin, and it's otherwise too close to tell if one is within that margin. Signs are counted likewise. A percentage is null where the mean size is within the margin. Agreement between methods doesn't show that they're right.", "quantities": [{"quantity": "the reaction's enthalpy at 298 K, in kJ/mol", "methods_and_checks": ["Single points, in Gaussian bases, on PBE0-D3(BJ) structures, with shared vibrational and spin–orbit terms. CCSD(T) is in a triple-zeta basis, with MP2's correction to quadruple zeta. A member may never have been made. The check that follows covers only the members that are marked as within it. On 36 measured main-group bond enthalpies (nearly all to H, halogens or alkyls, and none of them to Ga or In), ωB97M-V is off by a mean of 10 kJ/mol (3.1%), and passes the marks that were set beforehand."], "members": [{"member": "BMe2(hmds) (Z = Me)", "ωB97M-V": 542.1, "PBE0-D3(BJ)": 516.1, "r²SCAN-D4": 494.6, "ωB97M(2)": 542.7, "CCSD(T)": 539.2}, {"member": "BCl2(hmds) (Z = Cl)", "ωB97M-V": 557.6, "PBE0-D3(BJ)": 531.6, "r²SCAN-D4": 507.3, "ωB97M(2)": 556.1, "CCSD(T)": 548.6}, {"member": "B(hmds)3 (Z = hmds, bis(trimethylsilyl)amido)", "ωB97M-V": 466.9, "PBE0-D3(BJ)": 430.8, "r²SCAN-D4": 399.8, "ωB97M(2)": 451.0}], "agreement": {"margin": 4.0, "all methods": {"on_each_member's_sign": {"agree": 3, "disagree": 0}, "on_each_pair's_order": {"agree": 3, "disagree": 0}}, "PBE0-D3(BJ) against ωB97M-V": {"on_each_member's_sign": {"agree": 3, "disagree": 0}, "on_each_pair's_order": {"agree": 3, "disagree": 0}, "mean_difference": -29.4, "mean_absolute_difference_as_percent_of_the_mean_size": 5.6, "mean_absolute_difference_in_changes_between_members_as_percent_of_their_mean_size": 11.1}, "r²SCAN-D4 against ωB97M-V": {"on_each_member's_sign": {"agree": 3, "disagree": 0}, "on_each_pair's_order": {"agree": 3, "disagree": 0}, "mean_difference": -55.0, "mean_absolute_difference_as_percent_of_the_mean_size": 10.5, "mean_absolute_difference_in_changes_between_members_as_percent_of_their_mean_size": 21.6}, "ωB97M(2) against ωB97M-V": {"on_each_member's_sign": {"agree": 3, "disagree": 0}, "on_each_pair's_order": {"agree": 3, "disagree": 0}, "mean_difference": -5.6, "mean_absolute_difference_as_percent_of_the_mean_size": 1.1, "mean_absolute_difference_in_changes_between_members_as_percent_of_their_mean_size": 18.2}, "CCSD(T) against ωB97M-V": {"on_each_member's_sign": {"agree": 2, "disagree": 0}, "on_each_pair's_order": {"agree": 1, "disagree": 0}, "mean_difference": -5.95, "mean_absolute_difference_as_percent_of_the_mean_size": 1.1, "mean_absolute_difference_in_changes_between_members_as_percent_of_their_mean_size": 39.4}}}, {"quantity": "the length of the bond that breaks, in Å", "methods_and_checks": ["Relaxed in PBE0-D3(BJ), in the DFT code. On 33 measured gas-phase bond lengths, PBE0-D3(BJ) is off by a mean of 0.009 Å (0.5%), and passes the marks that were set beforehand."], "members": [{"member": "BMe2(hmds) (Z = Me)", "PBE0-D3(BJ)": 1.433}, {"member": "BCl2(hmds) (Z = Cl)", "PBE0-D3(BJ)": 1.397}, {"member": "B(hmds)3 (Z = hmds, bis(trimethylsilyl)amido)", "PBE0-D3(BJ)": 1.474}]}]}